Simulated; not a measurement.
{"formula": "Sr2FeNbO6", "space_group": "P2_1/c", "property": "altermagnetism and spin splitting", "method": {"name": "r²SCAN+U (U = 2.5 eV on Fe)", "program": "dft", "known_error": "Its classing of a given order agreed with a second analysis for all 137 antiferromagnets in our tests, so it is as sure as the calculated order and structure."}, "notes": ["The remaining notes are on the crystal's structure and ground state.", "In our tests on oxides, the gap in r²SCAN with a U missed measured ones by 0.5 eV on average, and was about as often too wide as too narrow.", "r²SCAN+U can choose the wrong magnetic order, or give one to a crystal that really has none."], "values": {"is_altermagnet": false, "largest_spin_moment_within_a_sphere_μB": 4.02, "best_other_order_less_best_altermagnet_meV_per_magnetic_atom": -18}, "structure": {"cell": {"a": 5.634, "b": 5.613, "c": 9.724, "beta": 125.41}, "sites": [["Sr", "4e", 0.2472, 0.0097, 0.7496], ["Fe", "2a", 0, 0, 0], ["Nb", "2d", 0.5, 0, 0.5], ["O", "4e", 0.2125, 0.2333, 0.4745], ["O", "4e", 0.2414, 0.7373, 0.4743], ["O", "4e", 0.3016, 0.0037, 0.2523]], "relaxed_in": "r²SCAN+U (U = 2.5 eV on Fe)", "starting_structure": "a calculated one from the Alexandria database"}, "ground_state": {"method": "r²SCAN+U", "program": "dft", "energy_above_hull_meV_per_atom": 0, "magnetic_order": "antiferromagnetic"}, "notes_on_the_results": {"notes": ["In the calculated order, spins are opposed in 2/5 of the Fe–Fe pairs at 5.61 Å and in all at 5.63 Å. The real crystal's pattern can be another.", "It isn't an altermagnet, since a translation takes one spin's atoms to the other's, which makes the two spins' bands the same at every k-point. Of the orders that were searched, the best altermagnet lies 18 meV per Fe higher. That compares the best order of each sort on the structure and k-points of the search's rougher runs, and so leaves out what each gains by relaxing."]}}